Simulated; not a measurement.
{"step": "CH3CHCHC* → CH2CHCHC* + H*", "face": "CsCl-type RuSi(110)", "about": "Part of a network of reactions for the thermal atomic layer deposition of RuSi on itself. The slab was cut from the crystal at rev-vdW-DF2's lattice (a = 2.931 Å), and is 6.3 Å thick, with its lowest 50% of atoms held and Ru and Si outermost. In rev-vdW-DF2 it had the lowest surface energy of 8 endings of 5 low-index faces that aren't polar, each in its smallest cell, at chemical potentials midway between those of the film's equilibria with its two neighbouring solids. In rev-vdW-DF2's tests of this slab with Cl, CO and an adatom, a finer k-mesh than the energies' moved an energy of adsorption by up to 0.03 eV (1.5%), a wider cell (where the site was the same) by 0.02 eV (1.1%), and more held layers by 0.04 eV (2.2%), where the percentages are of those energies' mean size. The film is taken to be this form of the crystal, though it may grow in another, or be amorphous.", "method": "Plane-wave PAW DFT in our DFT code. rev-vdW-DF2 made the structures and vibrations, from starts that learned potentials proposed, and r²SCAN+rVV10, optB88-vdW and RPBE are single points on those structures. optB88-vdW is close kin to rev-vdW-DF2, so their agreement shows little, and RPBE has no dispersion, so it binds large fragments too weakly. A star marks what is adsorbed. Each fragment is alone in its cell on a clean face, where a film that grows is crowded and rough. Energies are electronic, with no zero-point energy unless they say so. The slab is Ru32Si32, with its lowest 32 atoms held, in a cell of 0.97 nm² by 25 Å, with a dipole correction. Its k-mesh is 2×2 shifted for structures and 3×3 for energies, which are extrapolated from a Gaussian smearing of 0.2 eV. Each energy had a search for lower electronic states. rev-vdW-DF2's also tested for a magnet, and the other methods have spin only where it found one. Wavenumbers are with the slab held still, so by the reduced mass the stretch of a bond to one of its atoms is too low, by up to about half where that atom is much the lighter. Reactants and products are each at their lowest found, and apart, from runs that aren't among those timed here. Atoms count as bonded within 1.22 times the sum of their covalent radii plus 0.1 Å, and hollows of different stacking aren't told apart.", "search": "The learned potential PET-MAD began 18 scans and 40 guesses with the bonds half made, and refined the lowest, which it also tried at 24 other places. Another learned potential climbed from 32 copies of the lowest tops. DFT tried 2 of the lowest paths, and a lower one may exist. Moves between sites and conformers are taken to be faster than the step. One calculator jumped between all these structures, which is the likely cause of any warning on its trajectory's energy.", "known_errors": ["Against 15 barriers of small molecules on Ru, Rh, Ir and NiAl, derived from measurements (three are those of functionals that match molecular beams, one of them RPBE), the mean absolute error was 0.41 eV (46% of the mean size) in rev-vdW-DF2, 0.50 (55%) in r²SCAN+rVV10, 0.35 (39%) in optB88-vdW and 0.16 (18%) in RPBE. On average rev-vdW-DF2 put the 7 from the gas 0.56 eV (77%) too low, the 5 splittings on the surface 0.29 eV (31%) too low and the 3 recombinations 0.28 eV (22%) too high. In rev-vdW-DF2, 29 differences between them of over 0.2 eV (0.87 on average) were 58% off, and 86% had the right sign. So rev-vdW-DF2 missed our pass mark (0.2 eV and 25%, with differences under 50% off and 85% right in sign). RPBE met it. Trends between faces are barely tested. No measured case had a halogen, a precursor or a large ligand, or was on Mo or a silicide.", "A random 162 steps were searched again on PET-MAD alone, about three times as hard and from another seed. In rev-vdW-DF2 its top was over 0.1 eV lower (about 14% of a typical barrier) in 24, and that much higher in 11. Only 10 of the lower ones were converged saddles that lead to the products, and those were at most 0.5 eV lower.", "As a test of the program alone, VASP made r²SCAN+rVV10 single points on the same structures for 1099 steps of smaller fragments without spin. Its barriers differed from our DFT code's by a mean 0.004 eV (0.6% of their mean size), and by at most 0.03."], "outcome": "The top is a saddle that was converged on DFT's forces, with a negative curvature along its mode. DFT relaxations from its two sides gave the structures before and after it. Those could stop at 0.05 eV/Å, so either may be a shelf and no true minimum.", "top_above_the_reactants_eV": {"rev-vdW-DF2": 1.01, "r²SCAN+rVV10": 1.11, "optB88-vdW": 1.01, "RPBE": 1.04, "range": "0.10 eV, 10% of their mean size (0.10 eV without RPBE)"}, "reaction_energy_eV": {"rev-vdW-DF2": 0.52, "r²SCAN+rVV10": 0.56, "optB88-vdW": 0.45, "RPBE": 0.66, "range": "0.21 eV, 38% of their mean size (0.11 eV without RPBE)", "signs": "agree"}, "rates": {"about": "By transition-state theory, at kT/h over the highest in free energy of the top and the two sides, with no tunnelling, diffusion or count of equivalent paths. Where two fragments meet, a constant is per site, and is to be multiplied by both coverages. The adsorbate's atoms vibrate harmonically on a rigid slab, with imaginary modes and those under 50 cm⁻¹ raised to that, which understates the entropy of what is loosely bound.", "°C": [200, 300, 400], "forward": {"rev-vdW-DF2_zero_point_change_to_the_top_eV": -0.2, "rev-vdW-DF2_prefactor_over_the_top_at_300_°C_per_s": "5.3e+12", "log10_rate_constant_per_s": {"rev-vdW-DF2": [4.0, 5.6, 6.7], "r²SCAN+rVV10": [2.9, 4.7, 5.9], "optB88-vdW": [4.0, 5.6, 6.7], "RPBE": [3.7, 5.3, 6.5], "range": [1.1, 0.9, 0.8], "range_without_RPBE": [1.1, 0.9, 0.8]}}, "backward": {"rev-vdW-DF2_zero_point_change_to_the_top_eV": -0.06, "rev-vdW-DF2_prefactor_over_the_top_at_300_°C_per_s": "1.5e+13", "log10_rate_constant_per_s": {"rev-vdW-DF2": [8.5, 9.4, 10.0], "r²SCAN+rVV10": [7.9, 8.9, 9.6], "optB88-vdW": [7.9, 8.8, 9.5], "RPBE": [9.7, 10.4, 10.8], "range": [1.8, 1.6, 1.3], "range_without_RPBE": [0.6, 0.6, 0.5]}}}, "in_rev-vdW-DF2": {"apart": {"CH3CHCHC*": "C to 2 Ru and 1 Si; C to 1 Ru (×2)", "CH2CHCHC*": "C to 2 Ru and 1 Si; C to 1 Ru (×2); C to 1 Si", "H*": "H to 1 Ru"}, "along_the_path": {"before": {"eV_against_the_top_on_the_structures_mesh": -0.51, "parting_C6–H8_Å": 1.11, "bonded": "C to 2 Ru and 1 Si"}, "top": {"eV_against_the_top_on_the_structures_mesh": 0.0, "parting_C6–H8_Å": 1.6, "bonded": "C to 2 Ru and 1 Si; C to 1 Ru; H to 1 Ru"}, "after": {"eV_against_the_top_on_the_structures_mesh": -0.27, "parting_C6–H8_Å": 2.79, "bonded": "C to 2 Ru and 1 Si; C to 1 Ru; H to 1 Ru"}}, "at_the_top": {"bonds_to_the_slab_Å": {"C1–Si(s)": [1.84], "C1–Ru(s)": [2.06, 2.16], "C2–Ru(s)": [2.42], "H8–Ru(s)": [1.77]}, "own_bonds_Å": {"C1–C2": 1.41, "C2–H3": 1.1, "C2–C4": 1.43, "C4–H5": 1.09, "C4–C6": 1.39, "C6–H7": 1.09, "C6–H9": 1.09}, "bader_charge_e": -1.05, "bader_charges_e": {"C1": -1.04, "C2": -0.07, "H3": 0.05, "C4": -0.01, "H5": 0.03, "C6": -0.06, "H7": 0.04, "H8": -0.05, "H9": 0.05}, "work_function_eV": {"clean": 5.14, "with_it": 4.58}, "d_band_centre_of_the_bonded_atoms_when_clean_eV": -1.33, "largest_move_of_a_slab_atom_Å": 0.3, "wavenumbers_cm-1": "686i 81 160 203 298 362 404 474 547 558 671 722 742 835 947 994 1063 1156 1209 1263 1381 1401 1512 3008 3034 3051 3122", "structure_Å": "C1 0.00 0.00 1.08; C2 -0.77 -0.48 2.16; H3 -1.59 0.14 2.56; C4 -0.41 -1.64 2.92; H5 -1.21 -2.14 3.47; C6 0.86 -2.19 2.94; H7 1.06 -3.05 3.58; H8 1.14 -2.89 1.53; H9 1.72 -1.54 2.73; Si(s) 1.16 -0.90 -0.02; Ru(s) -0.07 1.69 -0.10; Ru(s) -1.69 -0.72 -0.06; Ru(s) 1.72 -3.24 -0.11"}}, "run_times": ["a search for a fragment's poses with the learned potential PET-MAD (73 atoms): 357 s on 16 vCPUs (Intel Xeon).", "a search for a step's saddles with the learned potential PET-MAD (73 atoms): 333 s on 16 vCPUs (AMD EPYC).", "rev-vdW-DF2 search for a saddle and its ends in our DFT code, with the learned potential PET-MAD choosing the steps (73 atoms): 403 s on 16 vCPUs (AMD EPYC).", "rev-vdW-DF2 relaxation of a slab in our DFT code (64 atoms): 22 s on 16 vCPUs (AMD EPYC).", "rev-vdW-DF2 single point on a slab in our DFT code, with a search for lower electronic states, 3 runs (64 to 73 atoms): 13 to 188 s each on 16 vCPUs (AMD EPYC).", "r²SCAN+rVV10 single point on a slab in our DFT code, with a search for lower electronic states, 2 runs (64 to 73 atoms): 79 to 87 s each on 16 vCPUs (AMD EPYC).", "optB88-vdW single point on a slab in our DFT code, with a search for lower electronic states, 2 runs (64 to 73 atoms): 22 to 41 s each on 16 vCPUs (AMD EPYC).", "RPBE single point on a slab in our DFT code, with a search for lower electronic states, 2 runs (64 to 73 atoms): 19 to 36 s each on 16 vCPUs (AMD EPYC).", "searches for saddles and their ends with a learned potential, and not DFT (73 atoms): 6 s on one shared H100.", "rev-vdW-DF2 force constants of an adsorbate by finite differences in our DFT code, 2 runs (73 atoms): 191 to 252 s each on 16 vCPUs (AMD EPYC)."]}